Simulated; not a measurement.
{"formula": "C20H8O6", "space_group": "I4_1md", "property": "refractive index and optical absorption", "method": {"name": "r²SCAN+rVV10 by independent particles, moved to HSE06's gap, without excitons, local fields, phonons or spin–orbit coupling", "program": "dft", "known_error": "In our tests on three crystals of molecules or rare-gas atoms the refractive index was 6 to 9% too high, partly because their relaxed cells are denser than the measured ones."}, "notes": ["Local fields, which are strong in a molecule or a molecular ion, would lower the index most along its bonds, and can halve the birefringence, though they hardly changed a carbonate's.", "The onsets rest on HSE06's gap, which is too narrow in such crystals, and leave out excitons, which lower a real edge and so take back much of that error, or reverse it. In our two tests, that gap lay 0.3 and 0.4 eV above the measured edge of absorption.", "Coordinates of k are in the reciprocal axes of the conventional cell."], "caution": "The crystal's structure or ground state is in some doubt; see the notes after the results.", "structure": {"cell": {"a": 10.635, "c": 12.569}, "sites": [["C", "8b", 0, 0.0629, 0], ["C", "8b", 0, 0.0631, 0.1985], ["C", "8b", 0, 0.1222, 0.3084], ["C", "8b", 0, 0.1363, 0.0995], ["C", "16c", 0.063, 0.1862, 0.717], ["C", "16c", 0.0633, 0.3876, 0.6139], ["C", "16c", 0.1356, 0.2922, 0.6716], ["H", "8b", 0, 0.1175, 0.9273], ["H", "8b", 0, 0.2243, 0.308], ["H", "16c", 0.1191, 0.1133, 0.7546], ["O", "8b", 0, 0.2513, 0.0988], ["O", "16c", 0.1991, 0.2492, 0.4357]], "relaxed_in": "r²SCAN+rVV10", "starting_structure": "a measured one from the Crystallography Open Database"}, "values": {"refractive_index_at_long_wavelengths": 1.93, "electronic_permittivity": 3.72, "refractive_index_at_589_nm": 2.06, "refractive_index_at_589_nm_by_polarisation": {"across c": 2.21, "along c": 1.73}, "birefringence_at_long_wavelengths": 0.387, "birefringence_at_589_nm": 0.487, "abbe_number": null, "onset_of_direct_absorption_at_1_per_μm_eV": 2.71, "onset_above_band_gap_eV": 0.03, "onset_of_direct_absorption_at_10_per_μm_eV": 3.03, "direct_absorption_at_589_nm_per_μm": 0, "efficiency_of_an_ideal_solar_cell_0.5_μm_thick_by_direct_absorption_percent": 8.3}, "ground_state": {"method": "r²SCAN+rVV10", "program": "dft", "energy_above_hull_meV_per_atom": 374, "magnetic_order": "none"}, "notes_on_the_results": {"notes": ["Every transition is moved up by 1.01 eV, which makes the least direct gap 2.71 eV, as in HSE06. The band gap in HSE06 is 2.68 eV, and without phonons nothing is absorbed between the two.", "The transition across r²SCAN+rVV10's least direct gap, at the zone-boundary point k = (0.5, 0, 0.5), is weak: its Kane energy 2|p|²/m is 0.03 eV, as a mean over polarisations (0.02 across c and 0.04 along c). The first transition at that point whose mean Kane energy is 1 eV or more lies 1.75 eV higher.", "The polarisations' onsets lie close together: their spread, from where one reaches 1 per μm to where all do, is 0.02 eV.", "Up to 10 eV, the mean ε₂, smoothed by 0.1 eV, has 5 peaks, of which the lowest in energy and the most prominent are 2.3 at 3.3 eV, 10 at 4.6 eV, 5.7 at 6.8 eV and 1.4 at 7.9 eV.", "The mean index rises by 0.1687 from 656 to 486 nm, for an Abbe number of 6.3, which doesn't count, since the crystal absorbs at or near those wavelengths.", "Sunlight (AM1.5G) offers 4.2 mA/cm² above the band gap of 2.68 eV, of which a film 500 nm thick on a mirror, with no reflection at its front, absorbs 3.8. With only the radiative loss of a perfect absorber with that gap, a film's efficiency would be 8.3%.", "The remaining notes are on the crystal's structure and ground state.", "Its volume ends 5% smaller than in the measured structure from which it began. The calculation leaves out thermal and zero-point expansion.", "In our tests on crystals of molecules, so narrow a gap in r²SCAN+rVV10 was typically 25 to 40% narrower than HSE06's, which may itself be too narrow."]}, "run_times": {"this_property": ["HSE06 single point with band energies (68 atoms, 16 k-points, bands at 3 k-points): 35 s on 32 vCPUs (AMD EPYC).", "r²SCAN+rVV10 single point with independent-particle optics (68 atoms, 3×3×3 k-mesh, 293 bands, k·p interpolation between the k-points): 89 s on 16 vCPUs (Intel Xeon).", "r²SCAN+rVV10 single point with independent-particle optics (68 atoms, 3×3×3 k-mesh, 1 k-point for the optics, 89 empty bands): 22 s on 16 vCPUs (AMD EPYC).", "Together these used 48 vCPU-minutes."]}}